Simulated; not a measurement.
{"series": "Responses to fields and strains: Fluorite oxides with 2 Ca on cation sites and 2 anion vacancies, in a cell of 32 formula units, as a (111) film at 0% strain", "what_changes": "the host", "about": "These values are gathered from the members' own records, and the series may have further members that aren't given here. A pair of members is compared in the methods that have both. The methods disagree on it if two put it in opposite orders, each by more than any stated margin, and it's otherwise too close to tell if one is within that margin. Signs are counted likewise. A percentage is null where the mean size is within the margin. Agreement between methods doesn't show that they're right.", "quantities": [{"quantity": "the polar phase's static permittivity normal to the film", "methods_and_checks": ["DFT, for one domain at 0 K, from structures that the learned potential PET-MAD proposed. Each functional has its own relaxations. Against measurements, the static permittivity of stress-free cells in r²SCAN+rVV10 had errors of −31 to +145% (8 values) in HfO2 and its alloys and −11 to +27% (6 values) in ZrO2 and its alloys."], "members": [{"member": "Hf0.5Zr0.5O2", "r²SCAN+rVV10": 23.3, "r²SCAN": 23.9, "PBEsol": 24.5, "LDA": 23.5}, {"member": "HfO2", "r²SCAN+rVV10": 21.2, "r²SCAN": 21.8, "PBEsol": 22.5, "LDA": 21.4}, {"member": "ZrO2", "note": "In every method the polar cell lies 42% of the way from the pure phase to the tetragonal phase, so its piezoelectric constants can be far from an undistorted one's.", "r²SCAN+rVV10": 33.7, "r²SCAN": 33.9, "PBEsol": 34.3}], "agreement": {"margin": 0.3, "all methods": {"on_each_member's_sign": {"agree": 3, "disagree": 0}, "on_each_pair's_order": {"agree": 3, "disagree": 0}}, "r²SCAN against r²SCAN+rVV10": {"on_each_member's_sign": {"agree": 3, "disagree": 0}, "on_each_pair's_order": {"agree": 3, "disagree": 0}, "mean_difference": 0.467, "mean_absolute_difference_as_percent_of_the_mean_size": 1.8, "mean_absolute_difference_in_changes_between_members_as_percent_of_their_mean_size": 3.2}, "PBEsol against r²SCAN+rVV10": {"on_each_member's_sign": {"agree": 3, "disagree": 0}, "on_each_pair's_order": {"agree": 3, "disagree": 0}, "mean_difference": 1.03, "mean_absolute_difference_as_percent_of_the_mean_size": 4.0, "mean_absolute_difference_in_changes_between_members_as_percent_of_their_mean_size": 5.6}, "LDA against r²SCAN+rVV10": {"on_each_member's_sign": {"agree": 2, "disagree": 0}, "on_each_pair's_order": {"agree": 1, "disagree": 0}, "mean_difference": 0.2, "mean_absolute_difference_as_percent_of_the_mean_size": 0.9, "mean_absolute_difference_in_changes_between_members_as_percent_of_their_mean_size": 0.0}}}, {"quantity": "the polar phase's e33, in C/m²", "methods_and_checks": ["DFT, for one domain at 0 K, from structures that the learned potential PET-MAD proposed. Each functional has its own relaxations. Signs are for an axis along the polarisation, as counted from the fluorite structure. This quantity wasn't checked against measurements in HfO2 or ZrO2."], "members": [{"member": "Hf0.5Zr0.5O2", "r²SCAN+rVV10": -1.16, "r²SCAN": -0.97, "PBEsol": -1.05, "LDA": -1.24}, {"member": "HfO2", "r²SCAN+rVV10": -1.15, "r²SCAN": -1.02, "PBEsol": -1.07, "LDA": -1.2}, {"member": "ZrO2", "note": "In every method the polar cell lies 42% of the way from the pure phase to the tetragonal phase, so its piezoelectric constants can be far from an undistorted one's.", "r²SCAN+rVV10": 0.36, "r²SCAN": 0.27, "PBEsol": 0.28}], "agreement": {"margin": 0.015, "all methods": {"on_each_member's_sign": {"agree": 3, "disagree": 0}, "on_each_pair's_order": {"agree": 2, "disagree": 1}}, "r²SCAN against r²SCAN+rVV10": {"on_each_member's_sign": {"agree": 3, "disagree": 0}, "on_each_pair's_order": {"agree": 2, "disagree": 0, "too_close_to_tell": 1}, "mean_difference": 0.0767, "mean_absolute_difference_as_percent_of_the_mean_size": 15.4, "mean_absolute_difference_in_changes_between_members_as_percent_of_their_mean_size": 18.4}, "PBEsol against r²SCAN+rVV10": {"on_each_member's_sign": {"agree": 3, "disagree": 0}, "on_each_pair's_order": {"agree": 2, "disagree": 0, "too_close_to_tell": 1}, "mean_difference": 0.0367, "mean_absolute_difference_as_percent_of_the_mean_size": 10.1, "mean_absolute_difference_in_changes_between_members_as_percent_of_their_mean_size": 12.5}, "LDA against r²SCAN+rVV10": {"on_each_member's_sign": {"agree": 2, "disagree": 0}, "on_each_pair's_order": {"agree": 0, "disagree": 0, "too_close_to_tell": 1}, "mean_difference": -0.065, "mean_absolute_difference_as_percent_of_the_mean_size": 5.6, "mean_absolute_difference_in_changes_between_members_as_percent_of_their_mean_size": null}}}, {"quantity": "the polar phase's d33 with its plane clamped, in pm/V", "methods_and_checks": ["DFT, for one domain at 0 K, from structures that the learned potential PET-MAD proposed. Each functional has its own relaxations. Signs are for an axis along the polarisation, as counted from the fluorite structure. This quantity wasn't checked against measurements in HfO2 or ZrO2."], "members": [{"member": "Hf0.5Zr0.5O2", "r²SCAN+rVV10": -1.71, "r²SCAN": -1.88, "PBEsol": -1.62, "LDA": -1.04}, {"member": "HfO2", "r²SCAN+rVV10": -1.78, "r²SCAN": -2.01, "PBEsol": -1.7, "LDA": -1.28}, {"member": "ZrO2", "note": "In every method the polar cell lies 42% of the way from the pure phase to the tetragonal phase, so its piezoelectric constants can be far from an undistorted one's.", "r²SCAN+rVV10": 3.41, "r²SCAN": 1.7, "PBEsol": 2.48}], "agreement": {"margin": 0.05, "all methods": {"on_each_member's_sign": {"agree": 3, "disagree": 0}, "on_each_pair's_order": {"agree": 3, "disagree": 0}}, "r²SCAN against r²SCAN+rVV10": {"on_each_member's_sign": {"agree": 3, "disagree": 0}, "on_each_pair's_order": {"agree": 3, "disagree": 0}, "mean_difference": -0.703, "mean_absolute_difference_as_percent_of_the_mean_size": 30.6, "mean_absolute_difference_in_changes_between_members_as_percent_of_their_mean_size": 29.7}, "PBEsol against r²SCAN+rVV10": {"on_each_member's_sign": {"agree": 3, "disagree": 0}, "on_each_pair's_order": {"agree": 3, "disagree": 0}, "mean_difference": -0.253, "mean_absolute_difference_as_percent_of_the_mean_size": 15.9, "mean_absolute_difference_in_changes_between_members_as_percent_of_their_mean_size": 19.7}, "LDA against r²SCAN+rVV10": {"on_each_member's_sign": {"agree": 2, "disagree": 0}, "on_each_pair's_order": {"agree": 1, "disagree": 0}, "mean_difference": 0.585, "mean_absolute_difference_as_percent_of_the_mean_size": 33.5, "mean_absolute_difference_in_changes_between_members_as_percent_of_their_mean_size": 242.9}}}, {"quantity": "the tetragonal phase's static permittivity normal to the film, with its fourfold axis at about 55° to the film's normal", "methods_and_checks": ["DFT, for one domain at 0 K, from structures that the learned potential PET-MAD proposed. Each functional has its own relaxations. Against measurements, the static permittivity of stress-free cells in r²SCAN+rVV10 had errors of −31 to +145% (8 values) in HfO2 and its alloys and −11 to +27% (6 values) in ZrO2 and its alloys."], "members": [{"member": "Hf0.5Zr0.5O2", "note": "In every method the tetragonal cell has distorted with the cell's own period, and only 44 to 53% of the Hf and Zr that could have eight bonds keep them. That can halve its permittivity.", "r²SCAN+rVV10": 31.4, "r²SCAN": 33.0, "PBEsol": 31.9, "LDA": 29.2}, {"member": "HfO2", "note": "In every method the tetragonal cell has distorted with the cell's own period, and only 27 to 40% of the Hf and Zr that could have eight bonds keep them. That can halve its permittivity.", "r²SCAN+rVV10": 27.4, "r²SCAN": 27.2, "PBEsol": 29.0, "LDA": 32.0}, {"member": "ZrO2", "note": "In r²SCAN the tetragonal cell has distorted with the cell's own period, and only 62% of the Hf and Zr that could have eight bonds keep them. That can halve its permittivity. The other methods are in a less distorted form.", "r²SCAN+rVV10": 37.4, "r²SCAN": 38.7, "PBEsol": 39.7}], "agreement": {"margin": 0.4, "all methods": {"on_each_member's_sign": {"agree": 3, "disagree": 0}, "on_each_pair's_order": {"agree": 2, "disagree": 1}}, "r²SCAN against r²SCAN+rVV10": {"on_each_member's_sign": {"agree": 3, "disagree": 0}, "on_each_pair's_order": {"agree": 3, "disagree": 0}, "mean_difference": 0.9, "mean_absolute_difference_as_percent_of_the_mean_size": 3.2, "mean_absolute_difference_in_changes_between_members_as_percent_of_their_mean_size": 18.0}, "PBEsol against r²SCAN+rVV10": {"on_each_member's_sign": {"agree": 3, "disagree": 0}, "on_each_pair's_order": {"agree": 3, "disagree": 0}, "mean_difference": 1.47, "mean_absolute_difference_as_percent_of_the_mean_size": 4.6, "mean_absolute_difference_in_changes_between_members_as_percent_of_their_mean_size": 18.0}, "LDA against r²SCAN+rVV10": {"on_each_member's_sign": {"agree": 2, "disagree": 0}, "on_each_pair's_order": {"agree": 0, "disagree": 1}, "mean_difference": 1.2, "mean_absolute_difference_as_percent_of_the_mean_size": 11.6, "mean_absolute_difference_in_changes_between_members_as_percent_of_their_mean_size": 170.0}}}]}